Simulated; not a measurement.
{"formula": "AgInO2", "space_group": "R-3m", "property": "relaxed structure and ground state", "method": {"name": "SCAN", "program": "VASP 6.6.1", "in_general": "The crystal is relaxed with density functional theory in VASP, a plane-wave PAW code, using SCAN, a meta-GGA functional, with spin. DFT starts from a learned potential's guess (PET-MAD or PET-OMat) where that lies near the starting structure, and from the starting structure too where the guess goes far. A few collinear magnetic orders are tried wherever a moment survives, and the relaxation keeps the starting symmetry unless such an order lowers it. All this is at 0 K, for perfectly ordered crystals, without zero-point energy, spin–orbit coupling, a Hubbard U or long-range dispersion forces. VASP gives the energies, forces and stresses, and our own optimiser moves the atoms and the cell, with the stress corrected for the finite cutoff."}, "structure": {"cell": {"a": 3.279, "c": 18.879}, "sites": [["Ag", "3a", 0, 0, 0], ["In", "3b", 0, 0, 0.5], ["O", "6c", 0, 0, 0.1098]], "relaxed_in": "SCAN", "starting_structure": "a measured one from the Crystallography Open Database", "before_relaxation": {"space_group": "R-3m", "cell": {"a": 3.277, "c": 18.878}, "sites": [["Ag", "3a", 0, 0, 0], ["In", "3b", 0, 0, 0.5], ["O", "6c", 0, 0, 0.11]]}}, "values": {"volume_Å3_per_atom": 14.65, "density_g_per_cm3": 7.22, "formation_energy_eV_per_atom": -1.232, "band_gap_eV": 0.68, "least_direct_gap_eV": 1.49, "magnetic_order": "none"}, "measured": ["Measured at an unlisted temperature: a = 3.277 Å and c = 18.878 Å (Köhler and Jansen, Journal of Solid State Chemistry, 1987; COD 1509397). The relaxed volume is 0.1% larger. In the measured cell, the relaxed fractional coordinates put every atom within 0.01 Å of its measured place."], "notes_on_the_results": {"notes": ["Relaxed AgInO₂: space group R-3m, 4 atoms in the primitive cell, 14.65 Å³ per atom, 7.22 g/cm³", "Neighbours: Ag has 2 O at 2.07 Å (180° apart). In has 6 O at 2.18 Å [InO₆ octahedron, angles 82 to 98°]. O has 1 Ag at 2.07 Å and 3 In at 2.18 Å. The shortest Ag–Ag distance is 3.28 Å, In–In 3.28 Å and Ag–In 3.67 Å.", "Formation energy: −1.232 eV per atom, from fcc Ag (space group Fm-3m), tetragonal In (space group I4/mmm) and O₂ molecules.", "Magnetism: no moments. No lower state came from starting with parallel or opposed spins.", "Band gap (SCAN): 0.68 eV, indirect, from a point near k = (0.12, 0.44, 1) to Γ. The least direct gap is 1.49 eV, at Γ. Here k is in the reciprocal axes of the conventional cell."]}, "run_times": {"this_calculation": ["VASP, SCAN single point, 6 runs: from 38 s (4 atoms, 200 k-points, light settings) to 2.7 min (8 atoms, 100 k-points, spin-polarised, light settings) on 4 vCPUs (Intel Xeon), summing to 6.8 min.", "The learned potential PET-OMat, finite-difference Hessian to precondition DFT's relaxation (4 atoms): 8 s on 4 vCPUs (AMD EPYC).", "VASP, SCAN relaxation (4 atoms, 196 k-points, 3 steps): 1.9 min on 4 vCPUs (Intel Xeon).", "VASP, SCAN single point with band energies (4 atoms, 400 k-points, bands at 247 k-points): 3.5 min on 4 vCPUs (Intel Xeon).", "Together these used 49 vCPU-minutes."]}}